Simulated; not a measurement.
{"step": "Ru(C2H5)Cp(CO)2* + O* → Ru(C2H5)(CO)2* + cyclo[CH(O)CHCHCHCH]*", "abbreviations": {"Cp": "cyclopentadienyl, C5H5"}, "face": "Ru(10-11)", "about": "Part of a network of reactions for the thermal atomic layer deposition of Ru on itself. The slab was cut from the crystal at rev-vdW-DF2's lattice (a = 2.711, c = 4.276 Å), and is 6.5 Å thick, with its lowest 50% of atoms held. In rev-vdW-DF2 its surface energy is 10% above that of the lowest face that was tried, (0001). In rev-vdW-DF2's tests of this slab with Cl, CO and an adatom, a finer k-mesh than the energies' moved an energy of adsorption by up to 0.02 eV (1.0%), a wider cell (where the site was the same) by 0.008 eV (0.4%), and more held layers by 0.09 eV (4.8%), where the percentages are of those energies' mean size.", "method": "Plane-wave PAW DFT in our DFT code. rev-vdW-DF2 made the structures and vibrations, from starts that learned potentials proposed, and r²SCAN+rVV10, optB88-vdW and RPBE are single points on those structures. optB88-vdW is close kin to rev-vdW-DF2, so their agreement shows little, and RPBE has no dispersion, so it binds large fragments too weakly. A star marks what is adsorbed. Each fragment is alone in its cell on a clean face, where a film that grows is crowded and rough. Energies are electronic, with no zero-point energy unless they say so. The slab is Ru96, with its lowest 48 atoms held, in a cell of 1.59 nm² by 25 Å, with a dipole correction. Its k-mesh is 2×2 shifted for structures and 2×2 shifted for energies, which are extrapolated from a Gaussian smearing of 0.2 eV. Each energy had a search for lower electronic states. rev-vdW-DF2's also tested for a magnet, and the other methods have spin only where it found one. Wavenumbers are with the slab held still, so by the reduced mass the stretch of a bond to one of its atoms is too low, by up to about half where that atom is much the lighter. Reactants and products are each at their lowest found, and apart, from runs that aren't among those timed here. For a metal complex that any cycle doses, a whole silane, H2, O2, O3 and N2O, that is only among the forms in which it lands from the gas. Atoms count as bonded within 1.22 times the sum of their covalent radii plus 0.1 Å, and hollows of different stacking aren't told apart.", "search": "The learned potential PET-MAD began 64 scans, and refined the lowest. Another learned potential climbed from 32 copies of the lowest tops. A second search began from a low pose of Ru(C2H5)Cp(CO)2* that DFT had relaxed. DFT tried 3 of the lowest paths, and a lower one may exist. Moves between sites and conformers are taken to be faster than the step. One calculator jumped between all these structures, which is the likely cause of any warning on its trajectory's energy.", "known_errors": ["Against 15 barriers of small molecules on Ru, Rh, Ir and NiAl, derived from measurements (three are those of functionals that match molecular beams, one of them RPBE), the mean absolute error was 0.41 eV (46% of the mean size) in rev-vdW-DF2, 0.50 (55%) in r²SCAN+rVV10, 0.35 (39%) in optB88-vdW and 0.16 (18%) in RPBE. On average rev-vdW-DF2 put the 7 from the gas 0.56 eV (77%) too low, the 5 splittings on the surface 0.29 eV (31%) too low and the 3 recombinations 0.28 eV (22%) too high. In rev-vdW-DF2, 29 differences between them of over 0.2 eV (0.87 on average) were 58% off, and 86% had the right sign. So rev-vdW-DF2 missed our pass mark (0.2 eV and 25%, with differences under 50% off and 85% right in sign). RPBE met it. Trends between faces are barely tested. No measured case had a halogen, a precursor or a large ligand, or was on Mo or a silicide.", "In all 26 whole reactions that were checked against tabulated enthalpies (of metal halides, carbonyls and RuO₄), all four methods put the way from the gaseous precursor to the film too far uphill, by a mean 1.6 to 1.9 eV a molecule (47% to 57% of the mean size). Their spread doesn't show this error, and how it's shared among the steps is unknown.", "A random 162 steps were searched again on PET-MAD alone, about three times as hard and from another seed. In rev-vdW-DF2 its top was over 0.1 eV lower (about 14% of a typical barrier) in 24, and that much higher in 11. Only 10 of the lower ones were converged saddles that lead to the products, and those were at most 0.5 eV lower.", "As a test of the program alone, VASP made r²SCAN+rVV10 single points on the same structures for 1099 steps of smaller fragments without spin. Its barriers differed from our DFT code's by a mean 0.004 eV (0.6% of their mean size), and by at most 0.03."], "outcome": "The top is a saddle that was converged on DFT's forces, with a negative curvature along its mode. DFT relaxations from its two sides gave the structures before and after it. Those could stop at 0.05 eV/Å, so either may be a shelf and no true minimum. It's the highest point of a path of several stages, not all of which DFT followed.", "top_above_the_reactants_eV": {"rev-vdW-DF2": 1.37, "r²SCAN+rVV10": 1.43, "optB88-vdW": 1.37, "RPBE": 1.52, "range": "0.15 eV, 11% of their mean size (0.06 eV without RPBE)"}, "reaction_energy_eV": {"rev-vdW-DF2": -0.25, "r²SCAN+rVV10": -0.36, "optB88-vdW": -0.27, "RPBE": -0.25, "range": "0.11 eV, 39% of their mean size (0.11 eV without RPBE)", "signs": "agree"}, "rates": {"about": "By transition-state theory, at kT/h over the highest in free energy of the top and the two sides, with no tunnelling, diffusion or count of equivalent paths. Where two fragments meet, a constant is per site, and is to be multiplied by both coverages. The adsorbate's atoms vibrate harmonically on a rigid slab, with imaginary modes and those under 50 cm⁻¹ raised to that, which understates the entropy of what is loosely bound.", "°C": [200, 300, 400], "forward": {"rev-vdW-DF2_zero_point_change_to_the_top_eV": -0.03, "rev-vdW-DF2_prefactor_over_the_top_at_300_°C_per_s": "4.8e+12", "log10_rate_constant_per_s": {"rev-vdW-DF2": [-1.7, 0.8, 2.6], "r²SCAN+rVV10": [-2.3, 0.3, 2.2], "optB88-vdW": [-1.6, 0.9, 2.7], "RPBE": [-3.2, -0.4, 1.6], "range": [1.6, 1.3, 1.1], "range_without_RPBE": [0.7, 0.6, 0.5]}}, "backward": {"rev-vdW-DF2_zero_point_change_to_the_top_eV": -0.04, "rev-vdW-DF2_prefactor_over_the_top_at_300_°C_per_s": "3.1e+12", "log10_rate_constant_per_s": {"rev-vdW-DF2": [-4.4, -1.4, 0.7], "r²SCAN+rVV10": [-6.2, -2.9, -0.6], "optB88-vdW": [-4.5, -1.5, 0.6], "RPBE": [-5.8, -2.6, -0.3], "range": [1.8, 1.5, 1.3], "range_without_RPBE": [1.8, 1.5, 1.3]}}}, "in_rev-vdW-DF2": {"apart": {"Ru(C2H5)Cp(CO)2*": "Ru to 4 Ru; C to 1 Ru; C to 2 Ru (×2); H to 1 Ru; O to 2 Ru; C to 3 Ru; O to 1 Ru", "O*": "O to 3 Ru", "Ru(C2H5)(CO)2*": "Ru to 4 Ru; C to 3 Ru (×2); O to 1 Ru", "cyclo[CH(O)CHCHCHCH]*": "O to 2 Ru; C to 1 Ru (×4)"}, "along_the_path": {"before": {"eV_against_the_top_on_the_structures_mesh": -0.97, "parting_Ru1–C9_Å": 2.47, "forming_C13–O23_Å": 3.11, "bonded": "Ru to 4 Ru; C to 1 Ru; C to 2 Ru (×2); H to 1 Ru; O to 2 Ru; C to 3 Ru; O to 1 Ru; O to 3 Ru"}, "top": {"eV_against_the_top_on_the_structures_mesh": 0.0, "parting_Ru1–C9_Å": 2.18, "forming_C13–O23_Å": 1.89, "bonded": "Ru to 4 Ru; C to 2 Ru (×3); C to 1 Ru; O to 2 Ru (×2); O to 1 Ru"}, "after": {"eV_against_the_top_on_the_structures_mesh": -0.4, "parting_Ru1–C9_Å": 2.21, "forming_C13–O23_Å": 1.46, "bonded": "Ru to 4 Ru; C to 2 Ru (×3); C to 1 Ru; O to 2 Ru (×2); O to 1 Ru"}}, "at_the_top": {"bonds_to_the_slab_Å": {"Ru1–Ru(s)": [2.65, 2.65, 2.79, 2.79], "C15–Ru(s)": [2.19, 2.48], "C17–Ru(s)": [2.19], "C19–Ru(s)": [2.04, 2.09], "O20–Ru(s)": [2.21, 2.26], "C21–Ru(s)": [2.1, 2.28], "O22–Ru(s)": [2.19], "O23–Ru(s)": [2.01, 2.06]}, "own_bonds_Å": {"Ru1–C2": 2.2, "C2–C5": 1.52, "Ru1–C9": 2.18, "Ru1–C11": 2.24, "C9–C11": 1.45, "C11–C13": 1.46, "C13–C15": 1.49, "C9–C17": 1.48, "C15–C17": 1.46, "Ru1–C19": 2.06, "C19–O20": 1.31, "Ru1–C21": 1.97, "C21–O22": 1.24}, "bader_charge_e": -1.91, "bader_charges_e": {"Ru1": 0.61, "C2": -0.13, "C5": 0.03, "C9": -0.11, "C11": -0.1, "C13": 0.14, "C15": -0.2, "C17": -0.14, "C19": 0.27, "O20": -1.05, "C21": 0.46, "O22": -1.08, "O23": -0.82}, "work_function_eV": {"clean": 5.2, "with_it": 4.78}, "d_band_centre_of_the_bonded_atoms_when_clean_eV": -1.38, "largest_move_of_a_slab_atom_Å": 0.13, "wavenumbers_cm-1": "448i 69 73 95 104 127 157 161 178 200 215 220 233 254 291 298 307 328 358 370 378 400 419 427 448 462 486 542 552 594 668 720 736 770 806 824 866 923 937 955 966 986 999 1016 1029 1047 1157 1164 1167 1221 1238 1257 1303 1336 1362 1415 1433 1442 1447 2616 2803 2912 2942 2972 3010 3030 3067 3093 3135", "structure_Å": "Ru1 0.00 0.00 1.85; C2 1.15 -0.04 3.72; H3 2.08 -0.59 3.50; H4 0.55 -0.68 4.39; C5 1.49 1.28 4.38; H6 1.90 1.10 5.39; H7 0.63 1.96 4.51; H8 2.25 1.84 3.82; C9 -1.71 -0.71 3.01; H10 -1.41 -1.49 3.71; C11 -1.58 0.70 3.27; H12 -1.14 1.11 4.18; C13 -2.63 1.43 2.57; H14 -3.13 2.28 3.04; C15 -3.41 0.42 1.81; H16 -4.53 0.55 1.79; C17 -2.85 -0.90 2.08; H18 -3.50 -1.79 2.19; C19 1.17 1.61 1.27; O20 2.00 2.57 1.57; C21 0.97 -1.69 1.58; O22 1.81 -2.45 2.11; O23 -1.89 2.66 1.33; Ru(s) 1.63 0.23 -0.23; Ru(s) -0.09 -1.87 -0.22; Ru(s) -0.44 1.91 0.06; Ru(s) -2.18 -0.23 0.11; Ru(s) -4.78 0.25 -0.25; Ru(s) 3.35 2.31 -0.23; Ru(s) 1.33 4.06 0.07; Ru(s) 2.54 -2.31 0.04; Ru(s) -3.00 2.36 -0.33"}}, "notes": ["Whatever has over nine atoms other than H is in a wider cell than the rest. Each energy is taken against its own cell's clean slab."], "run_times": ["a search for a fragment's poses with the learned potential PET-MAD (118 atoms): 1,679 s on 16 vCPUs (Intel Xeon).", "a search for a step's saddles with the learned potential PET-MAD, 2 runs (119 atoms): 4,589 to 9,116 s each on 16 vCPUs (AMD EPYC, Intel Xeon).", "rev-vdW-DF2 search for a saddle and its ends in our DFT code, with the learned potential PET-MAD choosing the steps, 2 runs (119 atoms): 2,311 to 4,994 s each on 16 vCPUs (AMD EPYC, Intel Xeon).", "rev-vdW-DF2 relaxation of a slab in our DFT code (96 atoms): 107 s on 16 vCPUs (Intel Xeon).", "rev-vdW-DF2 single point on a slab in our DFT code, with a search for lower electronic states, 3 runs (96 to 119 atoms): 45 to 616 s each on 16 vCPUs (AMD EPYC, Intel Xeon).", "r²SCAN+rVV10 single point on a slab in our DFT code, with a search for lower electronic states, 2 runs (96 to 119 atoms): 364 to 422 s each on 16 vCPUs (AMD EPYC, Intel Xeon).", "optB88-vdW single point on a slab in our DFT code, with a search for lower electronic states, 2 runs (96 to 119 atoms): 58 to 98 s each on 16 vCPUs (AMD EPYC).", "RPBE single point on a slab in our DFT code, with a search for lower electronic states, 2 runs (96 to 119 atoms): 39 to 158 s each on 16 vCPUs (AMD EPYC, Intel Xeon).", "searches for saddles and their ends with a learned potential, and not DFT (119 atoms): 43 s on one shared H100.", "rev-vdW-DF2 force constants of an adsorbate by finite differences in our DFT code, 4 runs (119 atoms): 984 to 1,374 s each on 16 vCPUs (AMD EPYC)."]}